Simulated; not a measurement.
{"formula": "ZrCr2Al4", "space_group": "I4/mmm", "property": "plasma frequency and Fermi velocity", "method": {"name": "r²SCAN", "program": "The DFT code and BoltzTraP2 26.3.1", "known_error": "In our tests on 28 metals, its plasma frequencies missed the measured ones by 13% in the median and were mostly too high, most of all in the magnets Fe and FeSn, at 1.7 and 2.6 times the measured."}, "notes": ["BoltzTraP2 interpolated the bands from 237 irreducible k-points. The sums over the Fermi surface are at 300 K, without spin–orbit coupling. The plasma frequency is Drude's, unscreened. All electrons are taken to have one mean free path λ, which isn't calculated. Correlations that make electrons heavier are left out.", "These are the figures of the magnetic order that is given, and can change much with that order.", "The remaining notes are on the crystal's structure and ground state.", "r²SCAN puts the magnetic metals Cr, Fe and Co too low in energy beside many of their compounds, so one that has been made can seem unstable, most of all where that element is among its competing phases.", "r²SCAN can give a metal moments that are too large, or that the real one lacks, and can choose the wrong order."], "caution": "Some of these results are doubtful; see the notes after them.", "structure": {"cell": {"a": 6.594, "c": 5.106}, "sites": [["Zr", "2a", 0, 0, 0], ["Cr", "4d", 0, 0.5, 0.25], ["Al", "8h", 0.3046, 0.3046, 0]], "relaxed_in": "r²SCAN", "starting_structure": "a calculated one from the Alexandria database"}, "values": {"plasma_frequency_eV": 1.0, "rms_fermi_velocity_1e5_m_per_s": 1.98, "resistivity_times_mean_free_path_1e-16_ohm_m2": 104, "lowest_plasma_frequency_eV": 0.75, "highest_plasma_frequency_eV": 1.11, "resistivity_times_mean_free_path_along_best_axis_1e-16_ohm_m2": 89.8, "resistivity_times_mean_free_path_along_worst_axis_1e-16_ohm_m2": 153}, "ground_state": {"method": "r²SCAN", "program": "dft", "energy_above_hull_meV_per_atom": 68, "magnetic_order": "antiferromagnetic"}, "notes_on_the_results": {"notes": ["The plasma frequency is 1.11 eV in the ab plane and 0.75 along c, with a root mean square of 1.00. On their own k-mesh, these sums have 0.16 states per eV and atom at the Fermi level.", "The resistivity times λ is 89.8 × 10⁻¹⁶ Ω m² in the ab plane and 153 along c, with a harmonic mean of 104.", "In this method it has few carriers, whose number rests on a slight overlap of the bands, so these figures are only rough."]}, "run_times": {"this_property": ["r²SCAN single point with band energies, 5 runs (14 atoms, 384 k-points, spin-polarised): from 11 s (bands at 100 k-points) to 72 s (bands at 320 k-points) on 16 vCPUs, summing to 2.5 min.", "BoltzTraP2, band interpolation and Boltzmann transport, 3 runs (14 atoms, 12 bands): from 3 s (42 irreducible k-points) to 3 s (237 irreducible k-points) on 4 vCPUs (AMD EPYC), summing to 9 s.", "Together these used 40 vCPU-minutes."]}}